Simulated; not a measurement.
{"formula": "K2CrOF5", "space_group": "Cmcm", "property": "lattice thermal conductivity", "of": {"temperature_K": 600}, "method": {"name": "the phonons' Boltzmann equation with three-phonon, four-phonon and isotope scattering but none by spins, and wave-like tunnelling between branches, on forces from r²SCAN+U", "program": "The DFT code, phono3py 4.13 and FourPhonon 1.3, with our own scripts for the force constants", "known_error": "In our tests near 300 K, some in PBEsol, crystals that were too anharmonic for this method or had imaginary modes came out at 0.3 to 4 times the measured value."}, "notes": ["The crystal is taken as perfectly ordered, and any mixing of its elements on one kind of site, as in a solid solution, would usually lower the conductivity, and greatly if their masses differ widely.", "The forces are those of the antiferromagnetic state that was calculated, at 0 K. Heat that the spins carry is left out, and so is their scattering of phonons. That scattering would lower the lattice's part, above all where the spins are disordered. In our test at 300 K, MnF₂, MnO and MnTe, and NiO and Fe₂O₃ with a U, came out at 0.7 to 1.4 times their measured conductivities, but Cr₂O₃ at 3.4 times.", "An element's sites are numbered in the order in which the structure lists them.", "Wavevectors q are in the reciprocal axes of the conventional cell.", "The remaining notes are on the crystal's structure and ground state.", "In our tests on five chlorides and bromides, the gap in r²SCAN with a U was up to 1.5 eV too narrow. We have tested no fluoride, whose gap may be several eV too narrow.", "r²SCAN+U can choose the wrong magnetic order, or give one to a crystal that really has none."], "caution": "Some of these results are doubtful; see the notes after them.", "structure": {"cell": {"a": 8.482, "b": 7.763, "c": 8.202}, "sites": [["K", "8e", 0.217, 0, 0], ["Cr", "4c", 0, 0.2928, 0.25], ["O", "4c", 0, 0.4945, 0.25], ["F", "4c", 0, 0.0427, 0.25], ["F", "8f", 0, 0.2665, 0.0269], ["F", "8g", 0.2161, 0.265, 0.25]], "relaxed_in": "r²SCAN+U (U = 1 eV on Cr)", "starting_structure": "a calculated one from the Materials Project"}, "values": {"conductivity_W_per_m_K": null}, "ground_state": {"method": "r²SCAN+U", "program": "dft", "energy_above_hull_meV_per_atom": 52, "magnetic_order": "antiferromagnetic", "kind_of_order_is_decided_in_this_method": false}, "notes_on_the_results": {"notes": ["The conductivity isn't settled, since in displacements as large as thermal motion's at 600 K the cubic forces are 31.0% of the harmonic ones, and we trust force constants of the lattice at rest only up to 30%. The fitted force constants give no imaginary phonon.", "Its phonons' widths are on average 46.4% of their frequencies, counting none as over 100%, where we trust this perturbation theory only up to 8%. Without four-phonon scattering, whose calculated rates are unsure once they are so high, the mean width would be 14.7%. The solution itself came to 0.77 W/(m K), as a mean over directions. That and the figures below may be far off, and count as no values. In our tests, crystals that were too anharmonic mostly came out at 0.4 to 0.9 times their measured conductivities, but CuI at 4 times. The force constants were fitted to the forces in 76 randomly displaced supercells, with Born charges found by perturbation theory with PBEsol+U, on the crystal as relaxed in that, with a U of 2.8 eV on Cr.", "By direction, the solution came to 0.67 W/(m K) along a, 0.98 along b and 0.65 along c.", "The heat capacity is 2.62 MJ/(m³ K). In displacements as large as classical thermal motion's, the cubic forces are 31% of the harmonic ones. The strongest bonds set that figure, which says little of a loosely held atom. Over all the modes, most of which carry little heat, the phonons' widths are on average 46.4% of their frequencies, and would be 14.7% without four-phonon scattering. Four-phonon collisions make 50% of the scattering of those that carry the heat.", "Half of the heat is carried by phonons below 33 cm⁻¹, and nine tenths below 295, in a spectrum that reaches 1013 and whose widest gap runs from 647 to 992. Half is carried by free paths of over 1.7 nm, in modes that hold 0.56% of the heat capacity. Half is carried by phonons that are faster than 1.7 km/s, and half by those that live longer than 0.86 ps. These medians follow whichever modes still carry the heat, so more scattering can raise them.", "By frequency, in steps of 100 cm⁻¹ from zero, the shares of the heat are 85, 4, 1, 1, 2, 1 and 5%. By branch, counted from the lowest at each wavevector, the first 6 carry 31, 23, 24, 2, 1 and 1%, and the other 48 together 18%.", "These are the 8 modes with the largest shares of the heat on this mesh of 350 wavevectors, each with its number of equivalent wavevectors, its frequency, speed and lifetime, and their joint share: branch 3 at q = (0, 1/7, 0), ×2, 21 cm⁻¹, 3.3 km/s, 3.3 ps, 4.3%; branch 1 at q = (0, 1/7, 1/5), ×4, 17 cm⁻¹, 1.8 km/s, 4.2 ps, 3.7%; branch 3 at q = (0, 0, 1/5), ×2, 30 cm⁻¹, 3.5 km/s, 1.6 ps, 3.7%; branch 3 at q = (1/5, 0, 0), ×2, 26 cm⁻¹, 3.2 km/s, 1.8 ps, 3.1%; branch 1 at q = (1/5, 1/7, 0), ×4, 16 cm⁻¹, 1.7 km/s, 3.5 ps, 2.6%; branch 3 at q = (1/5, 1/7, 0), ×4, 32 cm⁻¹, 3.0 km/s, 1.1 ps, 2.6%; branch 3 at q = (0, 1/7, 1/5), ×4, 38 cm⁻¹, 3.5 km/s, 0.76 ps, 2.6%; branch 1 at q = (1/5, 0, 1/5), ×4, 20 cm⁻¹, 1.6 km/s, 3.1 ps, 2.4%. The modes nearest Γ also stand for the longer waves that the mesh misses, so their shares, and those of the lowest frequencies, depend on the mesh. The four-phonon rates are sampled at random, so the lifetime and share of a mode that is scattered mostly that way can be far off.", "It would be 22% higher without four-phonon scattering, the same with one isotope of each element, and the same by relaxation times, which treat every collision as resisting the flow. Tunnelling between modes gives 87% of it, or 0.66 W/(m K), which is left out of the shares of the heat above. Our own correction for the longest sound waves, which phono3py's mesh samples poorly, gives 2% of the conductivity. In grains of 100 nm, whose walls scatter every phonon, it is 0.76 W/(m K), or 99% as much. That includes 0.66 W/(m K) of tunnelling, which was calculated again with the walls' scattering added to the modes' widths. Of the heat in those grains, tunnelling aside, half is carried below 33 cm⁻¹ and nine tenths below 329, and the lowest three branches carry 78%. With tunnelling, the conductivity within such a grain is 0.66 W/(m K) along a, 0.98 along b and 0.65 along c. Tunnelling isn't calculated again for the mean values without four-phonon scattering and with one isotope of each element, but is held at 0.66 W/(m K).", "By the fitted force constants, the lowest optical mode at Γ is 50 cm⁻¹, with 45% of its kinetic energy on F (39% on F3), 40% on O and 14% on Cr; and the lowest mode of the waves that double the cell, at q = (0, 0, 1/2), is 40 cm⁻¹, moving the atoms mostly along a, with 37% of its kinetic energy on F (18% on F3 and 16% on F2), 25% on K, 25% on Cr and 13% on O. Under 40 cm⁻¹ the fit can be off by tens of cm⁻¹, and can hide a weak instability. A mode can be low because its atoms are heavy, so these shares needn't show which atom is held most loosely.", "At 600 K its phonons are strongly damped. Heat then also shifts their frequencies, which is left out, and can change the value by a third or more. The widths and the four-phonon share may be too high, and the conductivity too low, since the crystal has stiff bonds, with phonons up to 1013 cm⁻¹, and where such bonds swing, as in a molecular ion, this method can overstate four-phonon scattering.", "A separate calculation of its harmonic spectrum, by frozen waves, found no imaginary mode at its own wavevectors.", "The remaining notes are on the crystal's structure and ground state.", "The crystal's relaxation began in space group C2/c with 18 atoms in the primitive cell, and ended within 0.03 Å of the higher symmetry of space group Cmcm.", "The magnetic order is undecided, since the lowest states are too close to rank with confidence.", "The gap depends on the order: in r²SCAN+U and on the same k-points, another state, with a net moment of 1.0 μB per formula unit, has a gap that is 0.18 eV narrower."]}, "run_times": {"this_property": ["Drawing of randomly displaced supercells: 2 s on 4 vCPUs (AMD EPYC).", "r²SCAN+U single point, 82 runs (spin-polarised): from 12 s (54 atoms, 4 k-points) to 64 s (90 atoms, 9 k-points) on 16 vCPUs (AMD EPYC), summing to 39 min.", "PBEsol+U single point, 5 runs (18 atoms, spin-polarised): from 14 s (32 k-points, light settings) to 69 s (150 k-points) on 4 vCPUs, summing to 2.3 min.", "PBEsol+U search for the lowest filling of the orbitals, 2 runs (18 atoms, 8 k-points, spin-polarised, light settings): 11 to 22 s each on 4 vCPUs.", "PBEsol+U relaxation (18 atoms, 32 k-points, spin-polarised, 6 steps): 45 s on 4 vCPUs (Intel Xeon).", "PBEsol+U single point with band energies (18 atoms, 150 k-points, bands at 53 k-points, spin-polarised): 26 s on 16 vCPUs (AMD EPYC).", "PBEsol+U single point with band energies (18 atoms, 150 k-points, bands at 4 k-points, spin-polarised): 55 s on 4 vCPUs (Intel Xeon).", "PBEsol+U DFPT permittivity and Born charges with their ground state (18 atoms, 72 k-points, further k-points of its own for the field's response, spin-polarised): 40 s on 16 vCPUs (AMD EPYC).", "phono3py and FourPhonon, phonon Boltzmann transport with three-phonon scattering and randomly sampled four-phonon processes, after a fit of force constants to given forces (18 atoms, 350 three-phonon q-points): 3.4 min on 16 vCPUs (AMD EPYC).", "Together these used 12 vCPU-hours."]}}